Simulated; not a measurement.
{"formula": "HgAl2Br8", "space_group": "C2/m", "property": "effective masses", "method": {"name": "r²SCAN+rVV10 without spin–orbit coupling or phonons, as the bare bands' conductivity masses, averaged over each edge's carriers at 300 K", "program": "The DFT code and BoltzTraP2 26.3.1", "known_error": "We have no test on bands as narrow as its holes', whose masses depend strongly on the functional, and whose real carriers often hop as small polarons, while in our tests the electrons' masses of 12 semiconductors were 8% off HSE06's."}, "notes": ["A carrier's mass is the harmonic mean over directions.", "The distance to the next band is the least at one k-point, among the states within 0.1 eV of the edge.", "Spin–orbit coupling on its heavy atoms can change the masses markedly.", "The remaining notes are on the crystal's structure and ground state.", "The gap of a halide in r²SCAN+rVV10 is typically 25 to 35% too narrow, by our tests."], "caution": "The crystal's structure or ground state is in some doubt; see the notes after the results.", "structure": {"cell": {"a": 13.644, "b": 7.986, "c": 6.417, "beta": 93.34}, "sites": [["Hg", "2a", 0, 0, 0], ["Al", "4i", 0.1798, 0, 0.6273], ["Br", "4i", 0.1792, 0, 0.266], ["Br", "4i", 0.3385, 0, 0.7516], ["Br", "8j", 0.091, 0.2299, 0.7462]], "relaxed_in": "r²SCAN+rVV10", "starting_structure": "a calculated one from the Open Quantum Materials Database"}, "values": {"electron_mass_mₑ": 1.1, "electron_masses_by_direction_mₑ": {"at 11° from a": 0.67, "along b": 1.1, "at 11° from the normal to the ab plane": 2.0}, "electron_density_of_states_mass_mₑ": 1.0, "effective_density_of_conduction_states_at_300_K_per_cm3": 2.6e+19, "conduction_bottom_at": "Γ", "distance_to_the_next_conduction_band_eV": 2.34, "hole_mass_mₑ": 3.1, "hole_masses_by_direction_mₑ": {"along b": 1.8, "at 24° from the normal to the ab plane": 4.5, "along [10−1]": 5.6}, "hole_density_of_states_mass_mₑ": 3.0, "effective_density_of_valence_states_at_300_K_per_cm3": 1.3e+20, "valence_top_at": "Γ", "distance_to_the_next_valence_band_eV": 0.07}, "ground_state": {"method": "r²SCAN+rVV10", "program": "dft", "energy_above_hull_meV_per_atom": 12, "magnetic_order": "none"}, "notes_on_the_results": {"notes": ["The remaining notes are on the crystal's structure and ground state.", "The crystal's relaxation moved far from the starting structure.", "Another structure of this formula, one built by analogy with a form of CdAl₂Cl₈, in space group Pc, lies 8 meV per atom below the crystal."]}, "run_times": {"this_property": ["r²SCAN+rVV10 single point with band energies, 5 runs (11 atoms, 30 k-points): from 10 s (bands at 48 k-points) to 15 s (bands at 320 k-points) on 16 vCPUs, summing to 59 s.", "BoltzTraP2, band interpolation and Boltzmann transport (11 atoms, 7 bands, 563 irreducible k-points): 9 s on 4 vCPUs (Intel Xeon).", "Together these used 16 vCPU-minutes."]}}